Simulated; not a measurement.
{"series": "Ions by the loss of SiH3 from B(SiH3)ₙ, in the gas", "what_changes": "the number of SiH3 ligands, n", "about": "These values are gathered from the members' own records, and the series may have further members that aren't given here. A pair of members is compared in the methods that have both. The methods disagree on it if two put it in opposite orders, each by more than any stated margin, and it's otherwise too close to tell if one is within that margin. Signs are counted likewise. A percentage is null where the mean size is within the margin. Agreement between methods doesn't show that they're right.", "quantities": [{"quantity": "the threshold at 0 K of dissociative attachment, with the electron on what is lost, in eV", "methods_and_checks": ["A threshold is the least energy that an electron has to bring for the parts at rest, with no barrier or resonance calculated, and a negative one means that the step gives out energy. Single points in PySCF, in a triple-zeta basis with diffuse functions (quadruple zeta for CCSD(T)), on ωB97X-D3(BJ) structures, with a shared spin–orbit shift and, unless the value is vertical, zero-point energy. A member may never have been made. Each ion has the lowest form that any start reached. Other isomers weren't searched for, and may lie lower. Thresholds of attachment aren't checked against measurements."], "members": [{"member": "e⁻ + B(SiH3) → B + SiH3⁻", "note": "B(SiH3) keeps 1 imaginary mode, of up to 205i cm⁻¹, which pushing the atoms that way didn't remove.", "ωB97M-V": 1.13, "PBE0-D3(BJ)": 1.15, "r²SCAN-D4": 1.23, "B2GP-PLYP-D3(BJ)": 1.18, "CCSD(T)": 1.15}, {"member": "e⁻ + B(SiH3)2 → B(SiH3) + SiH3⁻", "note": "B(SiH3) keeps 1 imaginary mode, of up to 205i cm⁻¹, which pushing the atoms that way didn't remove.", "ωB97M-V": 1.85, "PBE0-D3(BJ)": 2.22, "r²SCAN-D4": 2.12, "B2GP-PLYP-D3(BJ)": 2.13, "CCSD(T)": 1.78}, {"member": "e⁻ + B(SiH3)3 → B(SiH3)2 + SiH3⁻", "ωB97M-V": 2.07, "PBE0-D3(BJ)": 2.09, "r²SCAN-D4": 1.98, "B2GP-PLYP-D3(BJ)": 2.2, "CCSD(T)": 2.09}], "agreement": {"margin": 0.05, "all methods": {"on_each_member's_sign": {"agree": 3, "disagree": 0}, "on_each_pair's_order": {"agree": 2, "disagree": 1}}, "PBE0-D3(BJ) against ωB97M-V": {"on_each_member's_sign": {"agree": 3, "disagree": 0}, "on_each_pair's_order": {"agree": 2, "disagree": 1}, "mean_difference": 0.137, "mean_absolute_difference_as_percent_of_the_mean_size": 8.1, "mean_absolute_difference_in_changes_between_members_as_percent_of_their_mean_size": 37.2}, "r²SCAN-D4 against ωB97M-V": {"on_each_member's_sign": {"agree": 3, "disagree": 0}, "on_each_pair's_order": {"agree": 2, "disagree": 1}, "mean_difference": 0.0933, "mean_absolute_difference_as_percent_of_the_mean_size": 9.1, "mean_absolute_difference_in_changes_between_members_as_percent_of_their_mean_size": 38.3}, "B2GP-PLYP-D3(BJ) against ωB97M-V": {"on_each_member's_sign": {"agree": 3, "disagree": 0}, "on_each_pair's_order": {"agree": 3, "disagree": 0}, "mean_difference": 0.153, "mean_absolute_difference_as_percent_of_the_mean_size": 9.1, "mean_absolute_difference_in_changes_between_members_as_percent_of_their_mean_size": 24.5}, "CCSD(T) against ωB97M-V": {"on_each_member's_sign": {"agree": 3, "disagree": 0}, "on_each_pair's_order": {"agree": 3, "disagree": 0}, "mean_difference": -0.01, "mean_absolute_difference_as_percent_of_the_mean_size": 2.2, "mean_absolute_difference_in_changes_between_members_as_percent_of_their_mean_size": 9.6}}}, {"quantity": "the threshold at 0 K of dissociative ionisation, in eV", "methods_and_checks": ["A threshold is the least energy that an electron has to bring for the parts at rest, with no barrier or resonance calculated, and a negative one means that the step gives out energy. Single points in PySCF, in a triple-zeta basis with diffuse functions (quadruple zeta for CCSD(T)), on ωB97X-D3(BJ) structures, with a shared spin–orbit shift and, unless the value is vertical, zero-point energy. A member may never have been made. Each ion has the lowest form that any start reached. Other isomers weren't searched for, and may lie lower. The check that follows covers only the members that are marked as within it. On 16 measured thresholds of dissociative ionisation (of halomethanes, three hydrides and three carbonyls), ωB97M-V is off by a mean of 0.25 eV (2.1%), which passes the limit of 3% that was set beforehand, as do its trends."], "members": [{"member": "e⁻ + B(SiH3) → B⁺ + SiH3 + 2 e⁻", "note": "B(SiH3) keeps 1 imaginary mode, of up to 205i cm⁻¹, which pushing the atoms that way didn't remove.", "ωB97M-V": 10.83, "PBE0-D3(BJ)": 11.11, "r²SCAN-D4": 11.27, "B2GP-PLYP-D3(BJ)": 10.88, "CCSD(T)": 10.76}, {"member": "e⁻ + B(SiH3)2 → B(SiH3)⁺ + SiH3 + 2 e⁻", "ωB97M-V": 11.52, "PBE0-D3(BJ)": 11.61, "r²SCAN-D4": 11.53, "B2GP-PLYP-D3(BJ)": 11.44, "CCSD(T)": 11.44}, {"member": "e⁻ + B(SiH3)3 → B(SiH3)2⁺ + SiH3 + 2 e⁻", "ωB97M-V": 10.7, "PBE0-D3(BJ)": 10.77, "r²SCAN-D4": 10.69, "B2GP-PLYP-D3(BJ)": 10.66, "CCSD(T)": 10.69}], "agreement": {"margin": 0.05, "all methods": {"on_each_member's_sign": {"agree": 3, "disagree": 0}, "on_each_pair's_order": {"agree": 3, "disagree": 0}}, "PBE0-D3(BJ) against ωB97M-V": {"on_each_member's_sign": {"agree": 3, "disagree": 0}, "on_each_pair's_order": {"agree": 3, "disagree": 0}, "mean_difference": 0.147, "mean_absolute_difference_as_percent_of_the_mean_size": 1.3, "mean_absolute_difference_in_changes_between_members_as_percent_of_their_mean_size": 25.6}, "r²SCAN-D4 against ωB97M-V": {"on_each_member's_sign": {"agree": 3, "disagree": 0}, "on_each_pair's_order": {"agree": 3, "disagree": 0}, "mean_difference": 0.147, "mean_absolute_difference_as_percent_of_the_mean_size": 1.4, "mean_absolute_difference_in_changes_between_members_as_percent_of_their_mean_size": 54.9}, "B2GP-PLYP-D3(BJ) against ωB97M-V": {"on_each_member's_sign": {"agree": 3, "disagree": 0}, "on_each_pair's_order": {"agree": 3, "disagree": 0}, "mean_difference": -0.0233, "mean_absolute_difference_as_percent_of_the_mean_size": 0.5, "mean_absolute_difference_in_changes_between_members_as_percent_of_their_mean_size": 15.9}, "CCSD(T) against ωB97M-V": {"on_each_member's_sign": {"agree": 3, "disagree": 0}, "on_each_pair's_order": {"agree": 3, "disagree": 0}, "mean_difference": -0.0533, "mean_absolute_difference_as_percent_of_the_mean_size": 0.5, "mean_absolute_difference_in_changes_between_members_as_percent_of_their_mean_size": 8.5}}}, {"quantity": "the threshold at 0 K of dissociative attachment, with the electron on what remains, in eV", "methods_and_checks": ["A threshold is the least energy that an electron has to bring for the parts at rest, with no barrier or resonance calculated, and a negative one means that the step gives out energy. Single points in PySCF, in a triple-zeta basis with diffuse functions (quadruple zeta for CCSD(T)), on ωB97X-D3(BJ) structures, with a shared spin–orbit shift and, unless the value is vertical, zero-point energy. A member may never have been made. Each ion has the lowest form that any start reached. Other isomers weren't searched for, and may lie lower. Thresholds of attachment aren't checked against measurements."], "members": [{"member": "e⁻ + B(SiH3) → B⁻ + SiH3", "note": "B(SiH3) keeps 1 imaginary mode, of up to 205i cm⁻¹, which pushing the atoms that way didn't remove.", "ωB97M-V": 2.26, "PBE0-D3(BJ)": 2.0, "r²SCAN-D4": 1.93, "B2GP-PLYP-D3(BJ)": 2.19, "CCSD(T)": 2.27}, {"member": "e⁻ + B(SiH3)2 → B(SiH3)⁻ + SiH3", "ωB97M-V": 2.39, "PBE0-D3(BJ)": 2.38, "r²SCAN-D4": 2.23, "B2GP-PLYP-D3(BJ)": 2.45, "CCSD(T)": 2.27}, {"member": "e⁻ + B(SiH3)3 → B(SiH3)2⁻ + SiH3", "ωB97M-V": 1.88, "PBE0-D3(BJ)": 1.69, "r²SCAN-D4": 1.46, "B2GP-PLYP-D3(BJ)": 1.94, "CCSD(T)": 1.86}], "agreement": {"margin": 0.05, "all methods": {"on_each_member's_sign": {"agree": 3, "disagree": 0}, "on_each_pair's_order": {"agree": 2, "disagree": 0, "too_close_to_tell": 1}}, "PBE0-D3(BJ) against ωB97M-V": {"on_each_member's_sign": {"agree": 3, "disagree": 0}, "on_each_pair's_order": {"agree": 3, "disagree": 0}, "mean_difference": -0.153, "mean_absolute_difference_as_percent_of_the_mean_size": 7.0, "mean_absolute_difference_in_changes_between_members_as_percent_of_their_mean_size": 49.0}, "r²SCAN-D4 against ωB97M-V": {"on_each_member's_sign": {"agree": 3, "disagree": 0}, "on_each_pair's_order": {"agree": 3, "disagree": 0}, "mean_difference": -0.303, "mean_absolute_difference_as_percent_of_the_mean_size": 13.9, "mean_absolute_difference_in_changes_between_members_as_percent_of_their_mean_size": 51.0}, "B2GP-PLYP-D3(BJ) against ωB97M-V": {"on_each_member's_sign": {"agree": 3, "disagree": 0}, "on_each_pair's_order": {"agree": 3, "disagree": 0}, "mean_difference": 0.0167, "mean_absolute_difference_as_percent_of_the_mean_size": 2.9, "mean_absolute_difference_in_changes_between_members_as_percent_of_their_mean_size": 25.5}, "CCSD(T) against ωB97M-V": {"on_each_member's_sign": {"agree": 3, "disagree": 0}, "on_each_pair's_order": {"agree": 2, "disagree": 0, "too_close_to_tell": 1}, "mean_difference": -0.0433, "mean_absolute_difference_as_percent_of_the_mean_size": 2.3, "mean_absolute_difference_in_changes_between_members_as_percent_of_their_mean_size": 25.5}}}]}